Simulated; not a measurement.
{"formula": "PdAu8Sn2", "space_group": "Immm", "property": "relaxed structure and formation energy", "method": {"name": "r²SCAN", "program": "dft", "known_error": "On alloys and other crystals with few anions or none in our tests, it missed measured formation enthalpies by 0.05 eV per atom and volumes by 1.5% on average. Its competing phases and elements may have used any of our builds. Put on one zero, their energies agreed within 0.13 meV per atom in nine of ten, but about one magnetic run in fifty ended in another state."}, "notes": ["A learned potential took the relaxation's first steps, and DFT finished it. No distortion of lower symmetry was looked for, except any that an order of spins or orbitals brings, so the crystal may be unstable against one.", "The values with spin–orbit coupling rest on a further run, with no atom moved. All the others leave it out.", "The hull is built from a list of measured and predicted phases of these elements, in the same method. Most of those were relaxed by a learned potential and then loosely by DFT, which in a few left the potential's cell as it was.", "In our tests the cohesive energies of 22 transition metals missed by 0.4 eV per atom on average, and a compound carries its elements' errors in proportion.", "The states at the Fermi level are averaged over about 0.1 eV.", "A label such as Au1 counts that element's sites, in the structure's order.", "The formation energy is relative to fcc Pd (ferromagnetic in r²SCAN, unlike the real metal; the moments lower that metal by about 10 meV per Pd atom), fcc Au and grey Sn.", "Our list of phases has no other structure of this formula, so none was compared.", "r²SCAN puts grey tin, the reference for Sn, about 0.1 eV per atom too far below white tin, the metal (against the real difference in Mehl et al., arXiv:2010.07168). So a metal's formation energy can be about 0.1 eV too high for each Sn atom, as our fit to measured intermetallics also finds, with a wide scatter. That changes its energy above the hull only where elemental Sn is a competing phase."], "structure": {"cell": {"a": 4.154, "b": 8.473, "c": 11.908}, "sites": [["Pd", "2a", 0, 0, 0], ["Au", "4h", 0, 0.2601, 0.5], ["Au", "4j", 0.5, 0, 0.1741], ["Au", "8l", 0, 0.2501, 0.1597], ["Sn", "4i", 0, 0, 0.3478]], "relaxed_in": "r²SCAN", "before_relaxation": {"source": "a calculated one from the Alexandria database", "space_group": "Immm", "cell": {"a": 4.1, "b": 8.643, "c": 12.183}, "sites": [["Pd", "2a", 0, 0, 0], ["Au", "4h", 0, 0.2626, 0.5], ["Au", "4j", 0.5, 0, 0.1751], ["Au", "8l", 0, 0.2475, 0.1615], ["Sn", "4i", 0, 0, 0.3519]]}}, "values": {"formation_energy_eV_per_atom": -0.043, "energy_above_hull_meV_per_atom": 76, "cohesive_energy_eV_per_atom": 3.5, "band_gap_eV": 0.0, "states_at_fermi_level_per_eV_per_atom": 0.34, "unenhanced_sommerfeld_coefficient_mJ_per_K2_per_mol_of_atoms": 0.8, "density_g_per_cm3": 15.21, "volume_Å3_per_atom": 19.05, "magnetic_order": "none", "formation_energy_with_spin_orbit_eV_per_atom": -0.041, "band_gap_with_spin_orbit_eV": 0.0, "states_at_fermi_level_with_spin_orbit_per_eV_per_atom": 0.36, "dimensions_of_bonding": 3, "is_polar": false, "nearest_neighbours_Å": {"Au–Au": 2.82, "Au–Sn": 2.85, "Pd–Au": 2.85}, "neighbours": {"Pd": "12 Au (4 at 2.85, 4 at 2.91 and 4 at 2.93 Å) [cuboctahedron]", "Au1": "6 Au (4 at 2.82 and 2 at 2.90 Å), 2 Sn at 2.85 Å and 2 Pd at 2.91 Å", "Au2": "8 Au (4 at 2.90 and 4 at 2.97 Å), 2 Sn at 2.93 Å and 2 Pd at 2.93 Å [cuboctahedron]", "Au3": "7 Au at 2.82 to 2.99 Å, 1 Pd at 2.85 Å and 3 Sn (2 at 2.97 and 1 at 3.08 Å)", "Sn": "10 Au at 2.85 to 3.08 Å and 1 Sn at 3.62 Å"}, "lowest_mixture_of_other_formulas": [{"formula": "Au", "share_of_atoms": 0.636}, {"formula": "PdAuSn2", "space_group": "P-3m1", "share_of_atoms": 0.364, "formation_energy_eV_per_atom": -0.327, "structure_is_from": "the Materials Project"}], "energy_above_that_mixture_meV_per_atom": 76}, "notes_on_the_results": {"notes": ["No lower state came from starting with parallel spins."]}, "run_times": {"relaxation_and_ground_state": ["The learned potential PET-MAD, first guess at the structure, which DFT may not use (11 atoms): 15 s on 4 vCPUs (AMD EPYC).", "r²SCAN single point, 5 runs (11 atoms): from 11 s (144 k-points, light settings) to 29 s (144 k-points, spin-polarised, light settings) on 4 vCPUs, summing to 1.7 min.", "r²SCAN relaxation, 2 runs (11 atoms): 13 s (288 k-points, 5 steps) and 21 s (432 k-points, 6 steps) on 16 vCPUs.", "r²SCAN single point with band energies (11 atoms, 288 k-points, bands at 193 k-points): 14 s on 16 vCPUs (AMD EPYC).", "r²SCAN single point with density of states (11 atoms, 128 k-points, 1,024-point k-mesh for the density of states): 12 s on 16 vCPUs (AMD EPYC).", "r²SCAN+SOC single point with density of states (11 atoms, 128 k-points, 1,024-point k-mesh for the density of states): 40 s on 16 vCPUs (AMD EPYC).", "Together these used 35 vCPU-minutes."]}}